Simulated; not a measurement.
{"step": "CH3OH* → CH2OH* + H*", "covered_by": "acac*, 3 in the cell, or 1.9 a nm²", "abbreviations": {"acac": "acetylacetonate, C5H7O2"}, "face": "Ir(111)", "about": "Part of a network of reactions for the thermal atomic layer deposition of Ir on itself. The slab was cut from the crystal at rev-vdW-DF2's lattice (a = 3.859 Å), and is 11.1 Å thick, with its lowest 67% of atoms held. In rev-vdW-DF2's tests of this slab with Cl, CO and an adatom, a finer k-mesh than the energies' moved an energy of adsorption by up to 0.02 eV (1.0%), a wider cell (where the site was the same) by 0.05 eV (2.3%), and more held layers by 0.06 eV (2.9%), where the percentages are of those energies' mean size.", "method": "Plane-wave PAW DFT in our DFT code. rev-vdW-DF2 made the structures and vibrations, from starts that learned potentials proposed, and r²SCAN+rVV10, optB88-vdW and RPBE are single points on those structures. optB88-vdW is close kin to rev-vdW-DF2, so their agreement shows little. RPBE has no dispersion, so it binds large fragments too weakly, to the slab and to each other. A star marks what is adsorbed. Energies are electronic, with no zero-point energy unless they say so. PET-MAD ran with D3 dispersion. The slab is Ir150, with its lowest 100 atoms held, in a cell of 1.61 nm² by 30 Å, with a dipole correction. Its k-mesh is 2×2 shifted for structures and 3×3 shifted for energies, which are extrapolated from a Gaussian smearing of 0.2 eV. Each energy had a search for lower electronic states. rev-vdW-DF2's also tested for a magnet, and the other methods have spin only where it found one. In a bond or a structure the slab's atoms are marked (s) and the layer's (l), and z is from the slab's highest atom under the layer alone. Atoms count as bonded within 1.22 times the sum of their covalent radii plus 0.1 Å, and hollows of different stacking aren't told apart. Wavenumbers are with the slab held still, so by the reduced mass the stretch of a bond to one of its atoms is too low, by up to about half where that atom is much the lighter. The layer is held still too, so the stretch of a heavy atom's bond to one of its light atoms can be several times too low. The layer's copies are spectators, and whatever the equation names is added to them. Every structure has that same count, which stay whole on the slab but are arranged anew, and its energy is taken against the layer alone, as its own search arranged it, which needn't be the lowest way. What is added can squeeze the spectators into the rest of a small cell, which can cost more than on a wide face at this coverage. Only a metal atom that is added, bare or in a complex, may bond to spectators, and not if one of its ligands is their like. Any other bond to one counts as another species, and so as another step. Whether such a layer would form, or last at a process's temperature, isn't tested here. Each reactant and product is at its lowest found, in a cell of its own with the whole layer.", "the_layer_alone_in_rev-vdW-DF2": {"copies_by_their_bonds": {"C to 1 Ir (×2); O to 1 Ir (×2)": 3}}, "search": "The learned potential PET-MAD began 18 scans and 40 guesses with the bonds half made, tried tops in 112 further arrangements of the spectators, and refined the lowest. DFT tried 3 of its lowest paths, and a lower one may exist. Moves between sites, of the spectators too, are taken to be faster than the step.", "known_errors": ["Against 15 barriers of small molecules on Ru, Rh, Ir and NiAl, derived from measurements (three are those of functionals that match molecular beams, one of them RPBE), the mean absolute error was 0.41 eV (46% of the mean size) in rev-vdW-DF2, 0.50 (55%) in r²SCAN+rVV10, 0.35 (39%) in optB88-vdW and 0.16 (18%) in RPBE. On average rev-vdW-DF2 put the 7 from the gas 0.56 eV (77%) too low, the 5 splittings on the surface 0.29 eV (31%) too low and the 3 recombinations 0.28 eV (22%) too high. In rev-vdW-DF2, 29 differences between them of over 0.2 eV (0.87 on average) were 58% off, and 86% had the right sign. So rev-vdW-DF2 missed our pass mark (0.2 eV and 25%, with differences under 50% off and 85% right in sign). RPBE met it. Trends between faces are barely tested. No measured case had a halogen, a precursor or a large ligand, or was on Mo or a silicide.", "That check is of clean faces. Among spectators only two values were checked, water's binding among O on Ru and CO's barrier to burning among O on Rh (with 0.44 of a layer, against the measured 0.5), and the mean absolute error was 0.18 eV (20% of the mean size) in rev-vdW-DF2, 0.33 (37%) in r²SCAN+rVV10, 0.18 (21%) in optB88-vdW and 0.27 (30%) in RPBE. These are too few for a pass.", "A lower arrangement may exist. A fragment that is no step's reactant has seldom had such a start.", "Of 161 random states and tops on covered faces, a search twice as long from another seed found one lower by over 0.1 eV for 29 (18%), by 1.12 eV at most, and only a higher one for 25. It found one for 1 of the 2 that had none.", "In 14 random cases with no spin in the narrower cells, VASP's r²SCAN+rVV10 gave the saddles' heights over their two ends within 0.008 eV of this program's on average (1.0% of their mean size), and 0.04 eV at worst."], "outcome": "The top is a saddle that was converged on DFT's forces, with a negative curvature along its mode. DFT relaxations from its two sides gave the structures before and after it. Those could stop at 0.05 eV/Å, so either may be a shelf and no true minimum.", "top_above_the_reactants_eV": {"covered": {"rev-vdW-DF2": 0.67, "r²SCAN+rVV10": 0.72, "optB88-vdW": 0.74, "RPBE": 0.58, "range": "0.16 eV, 24% of their mean size (0.07 eV without RPBE)"}, "clean": {"rev-vdW-DF2": 0.72, "r²SCAN+rVV10": 0.75, "optB88-vdW": 0.81, "RPBE": 0.75}}, "top_above_the_free_molecule_eV": {"covered": {"rev-vdW-DF2": -0.13, "r²SCAN+rVV10": -0.3, "optB88-vdW": -0.11, "RPBE": 0.68, "range": "0.98 eV, 321% of their mean size (0.19 eV without RPBE)", "signs": "differ, but only by RPBE's"}, "clean": {"rev-vdW-DF2": 0.02, "r²SCAN+rVV10": -0.15, "optB88-vdW": 0.08, "RPBE": 0.71}}, "top_above_the_products_eV": {"covered": {"rev-vdW-DF2": 0.81, "r²SCAN+rVV10": 0.88, "optB88-vdW": 0.82, "RPBE": 0.69, "range": "0.19 eV, 24% of their mean size (0.07 eV without RPBE)"}, "clean": {"rev-vdW-DF2": 0.95, "r²SCAN+rVV10": 1.07, "optB88-vdW": 0.97, "RPBE": 0.76}}, "reaction_energy_eV": {"covered": {"rev-vdW-DF2": -0.14, "r²SCAN+rVV10": -0.16, "optB88-vdW": -0.08, "RPBE": -0.11, "range": "0.08 eV, 65% of their mean size (0.08 eV without RPBE)", "signs": "agree"}, "clean": {"rev-vdW-DF2": -0.22, "r²SCAN+rVV10": -0.32, "optB88-vdW": -0.16, "RPBE": -0.01}}, "rise_of_the_top_from_the_clean_face_eV": {"rev-vdW-DF2": -0.15, "r²SCAN+rVV10": -0.15, "optB88-vdW": -0.19, "RPBE": -0.02, "range": "0.17 eV, 133% of their mean size (0.04 eV without RPBE)", "signs": "too near zero to tell"}, "rates": {"about": "By transition-state theory, at kT/h over the highest in free energy of the top and the two sides, with no tunnelling, diffusion or count of equivalent paths. Where two fragments meet, a constant is per site, and is to be multiplied by both coverages. The adsorbate's atoms vibrate harmonically on a rigid slab, with imaginary modes and those under 50 cm⁻¹ raised to that, which understates the entropy of what is loosely bound. They leave out the layer's own vibrations and the entropy of its arrangements.", "°C": [200, 300, 400], "forward": {"rev-vdW-DF2_zero_point_change_to_the_top_eV": -0.16, "rev-vdW-DF2_prefactor_over_the_top_at_300_°C_per_s": "1.1e+13", "log10_rate_constant_per_s": {"rev-vdW-DF2": [7.5, 8.5, 9.3], "r²SCAN+rVV10": [7.0, 8.1, 8.9], "optB88-vdW": [6.7, 7.9, 8.7], "RPBE": [8.5, 9.3, 10.0], "range": [1.8, 1.4, 1.3], "range_without_RPBE": [0.8, 0.6, 0.6]}}, "backward": {"rev-vdW-DF2_zero_point_change_to_the_top_eV": -0.03, "rev-vdW-DF2_prefactor_over_the_top_at_300_°C_per_s": "4.1e+13", "log10_rate_constant_per_s": {"rev-vdW-DF2": [5.3, 6.8, 7.9], "r²SCAN+rVV10": [4.5, 6.2, 7.3], "optB88-vdW": [5.2, 6.7, 7.8], "RPBE": [6.5, 7.8, 8.7], "range": [2.0, 1.6, 1.4], "range_without_RPBE": [0.8, 0.6, 0.6]}}, "from_the_gas": {"about": "Of an ideal gas that is trapped at every collision, and then either leaves or takes this step, on 15 sites a nm². It assumes a free way to where the path begins, which may be a ready hole in the layer, so the real chance may be orders of magnitude lower.", "collisions_per_site_and_s_at_10_Pa": [14000.0, 13000.0, 12000.0], "log10_chance_per_collision_if_the_way_in_is_free": {"rev-vdW-DF2": [-1.8, -2.1, -2.3], "r²SCAN+rVV10": [-0.4, -0.8, -1.1], "optB88-vdW": [-2.1, -2.3, -2.5], "RPBE": [-10.5, -9.3, -8.4], "range": [10.1, 8.5, 7.3], "range_without_RPBE": [1.7, 1.5, 1.4]}}}, "in_rev-vdW-DF2": {"apart": {"CH3OH*": "O to 1 Ir", "CH2OH*": "C to 1 Ir; O to 1 Ir", "H*": "H to 1 Ir"}, "along_the_path": {"before": {"eV_against_the_top_on_the_structures_mesh": -0.68, "parting_C1–H3_Å": 1.1, "bonded": "O to 1 Ir"}, "top": {"eV_against_the_top_on_the_structures_mesh": 0.0, "parting_C1–H3_Å": 1.55, "bonded": "C to 1 Ir; H to 1 Ir"}, "after": {"eV_against_the_top_on_the_structures_mesh": -0.44, "parting_C1–H3_Å": 2.29, "bonded": "C to 1 Ir; H to 2 Ir"}}, "at_the_top": {"bonds_to_the_slab_Å": {"C1–Ir(s)": [2.4], "H3–Ir(s)": [1.64]}, "own_bonds_Å": {"C1–H2": 1.1, "C1–H4": 1.1, "C1–O5": 1.36, "O5–H6": 1.01}, "bader_charge_e": 0.12, "bader_charges_e": {"C1": 0.5, "H2": 0.05, "H3": 0.02, "H4": 0.06, "O5": -1.12, "H6": 0.6}, "work_function_eV": {"the_layer_alone": 4.07, "with_it": 4.03}, "wavenumbers_cm-1": "788i 67 125 166 229 338 505 752 844 1061 1148 1184 1418 1473 1944 2930 2995 3015", "to_the_nearest_spectators_Å": ["H6–O(l) 1.65", "H3–H(l) 3.70", "O5–H(l) 3.75"], "structure_Å": "C1 0.00 0.00 2.45; H2 -0.56 0.79 2.97; H3 -1.10 0.25 1.38; H4 1.06 0.27 2.37; O5 -0.26 -1.22 3.00; H6 0.44 -1.86 2.67; Ir(s) -0.15 0.06 0.05; O(l) 1.65 -2.70 1.91; H(l) -4.42 0.83 2.91; H(l) -3.51 -2.94 3.74"}}, "notes": ["Some of the clean face's values are from a cell of another width.", "In RPBE the reactant lies above the free molecule at this structure, so barriers and rates from that state mean little there."], "doubts": ["The barrier to getting through the layer from the gas has no estimate here, and may be what limits this step."], "run_times": ["a search for a fragment's layers with the learned potential PET-MAD (276 atoms): 7,503 s on 16 vCPUs (AMD EPYC).", "anneals by molecular dynamics, and relaxations with a learned potential, and not DFT (192 atoms): 112 s on one shared H100.", "relaxations with a learned potential, and not DFT (192 atoms): 3 s on one shared H100.", "rev-vdW-DF2 relaxation of a slab in our DFT code, 4 runs (192 atoms): 478 to 902 s each on 16 vCPUs (AMD EPYC).", "a run of our DFT code that needed more memory, 3 runs (192 to 198 atoms): 279 to 340 s each on 16 vCPUs (AMD EPYC).", "rev-vdW-DF2 single point on a slab in our DFT code, with a search for lower electronic states, 3 runs (192 to 198 atoms): 755 to 880 s each on 32 vCPUs (AMD EPYC).", "a search for a fragment's poses with the learned potential PET-MAD (156 atoms): 362 s on 16 vCPUs (AMD EPYC).", "a search for a step's saddles with the learned potential PET-MAD, 2 runs (156 to 198 atoms): 3,658 to 3,733 s each on 16 vCPUs (AMD EPYC, Intel Xeon).", "a search for a fragment's poses among spectators with the learned potential PET-MAD (198 atoms): 1,034 s on 16 vCPUs (AMD EPYC).", "rev-vdW-DF2 search for a saddle and its ends in our DFT code, with the learned potential PET-MAD choosing the steps (198 atoms): 5,519 s on 16 vCPUs (Intel Xeon).", "r²SCAN+rVV10 single point on a slab in our DFT code, with a search for lower electronic states, 2 runs (192 to 198 atoms): 659 to 957 s each on 16 vCPUs (AMD EPYC).", "optB88-vdW single point on a slab in our DFT code, with a search for lower electronic states, 2 runs (192 to 198 atoms): 366 to 797 s each on 16 vCPUs (AMD EPYC, Intel Xeon).", "RPBE single point on a slab in our DFT code, with a search for lower electronic states, 2 runs (192 to 198 atoms): 203 to 283 s each on 16 vCPUs (AMD EPYC).", "rev-vdW-DF2 single point on a slab in our DFT code, with a search for lower electronic states (192 atoms): 160 s on 16 vCPUs (AMD EPYC).", "rev-vdW-DF2 force constants of an adsorbate by finite differences in our DFT code (198 atoms): 5,728 s on 16 vCPUs (Intel Xeon)."]}